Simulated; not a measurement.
{"formula": "Ba2Pt4AgBi3", "space_group": "P-4m2", "property": "optical response and colour of a metal", "method": {"name": "r²SCAN+rVV10", "program": "dft", "known_error": "In our tests on 21 metals, its reflectance near 633 nm missed the measured one by 4 percentage points in the median, but by 19 to 28 in copper, TiN and AuAl₂, and in an earlier test by 38 in VN."}, "notes": ["The spectrum is that of independent particles, without local fields or spin–orbit coupling. The free electrons' damping isn't calculated, but taken as 0.1 eV. The transitions between bands are smeared by 0.1 eV, and their lifetimes, which would smooth peaks and dips, are left out.", "A reflectance is a flat surface's at normal incidence, and the colour is that of its mirror reflection in daylight. They and ε are means over polarisations. The film is free-standing and has that mean ε, and the sunlight is AM1.5G. The sphere is far smaller than the wavelength, and a value for a range is a mean over photon energy.", "The lowest plasmon is taken as the first energy at which ε₁ rises through zero with an ε₂ under 2, or under 5 if that zero is sharp. The strongest peak of energy loss can lie far higher. Over 8 eV ε₁ often grazes zero, so the plasmon can be many eV wide, and another zero could have counted. Its energy hasn't been tested against measurement."], "structure": {"cell": {"a": 4.841, "c": 10.692}, "sites": [["Ba", "2g", 0, 0.5, 0.2522], ["Pt", "1a", 0, 0, 0], ["Pt", "1b", 0.5, 0.5, 0], ["Pt", "2g", 0, 0.5, 0.6212], ["Ag", "1c", 0.5, 0.5, 0.5], ["Bi", "1d", 0, 0, 0.5], ["Bi", "2g", 0, 0.5, 0.8754]], "relaxed_in": "r²SCAN+rVV10", "starting_structure": "a calculated one from the Alexandria database"}, "values": {"unscreened_plasma_energy_of_free_electrons_eV": 3.91, "least_unscreened_plasma_energy_over_polarisations_eV": 3.04, "polarisation_of_plasmon_and_onset": "across c", "lowest_plasmon_eV": 11.22, "interband_onset_eV": null, "reflectance_percent": {"450 nm": 43, "550 nm": 53, "633 nm": 51, "650 nm": 51}, "permittivity_at_633_nm": {"ε1": 2.6, "ε2": 18}, "interband_ε2": {"0.5 eV": 39, "0.75 eV": 29, "1 eV": 15, "1.25 eV": 13, "1.5 eV": 13, "2 eV": 18, "3 eV": 9.9, "5 eV": 7.3}, "colour_CIELAB": {"L*": 77, "a*": -2, "b*": 9, "C*": 10}, "sunlight_absorbed_by_an_opaque_piece_percent": 48, "daylight_through_a_10_nm_film_percent": 28, "width_of_hyperbolic_range_eV": 0.0, "absorption_of_a_small_sphere_in_water_um2_per_um3": {"400 to 700 nm": 20, "700 to 1350 nm": 7.9}, "mean_interband_ε2_from_800_to_2500_nm": 20}, "ground_state": {"method": "r²SCAN+rVV10", "program": "dft", "energy_above_hull_meV_per_atom": 51, "magnetic_order": "none"}, "notes_on_the_results": {"notes": ["The free electrons' plasma energy is 3.91 eV (4.3 across c and 3.0 along c). The plasmon is given for light polarised across c, where the crystal conducts best. That polarisation's ε₁ first rises through zero at 1.23 eV, but with an ε₂ of 12 that is too damped to count as a plasmon. The lowest zero that is sharp, or has little loss, is the plasmon at 11.22 eV.", "Up to 8 eV, the mean ε₂ of the transitions between bands has a local peak of 18 at 1.9 eV. For light polarised across c, the ε₂ of the transitions between bands is already over 1 at 0.3 eV, the lowest energy that is looked at, so no onset is given. A clear window, in which it stays under 1 just above the plasmon, is looked for only where the plasmon lies under 5 eV.", "At 633 nm, by axis, ε is 6.3 + 19i across c and −5.0 + 16i along c. Depending on the polarisation, it reflects 48% across c and 57% along c, a contrast of 9 points.", "The absorption of a small sphere of it in water has no strong, clear peak between 0.5 and 5 eV, but rises to 52 μm² per μm³ by 5 eV. The sphere's plasmon needs ε₁ near −3.5 and a small ε₂.", "From 2.65 eV to 3.72 eV, ε₁ is negative for one polarisation and positive for another, and that is the widest of several such stretches. But to count as hyperbolic it has to be larger in size than ε₂ in both, and no such range is 0.05 eV wide. Within that stretch it comes nearest at 3.32 eV, where ε is −1.3 + 9.2i across c and 3.1 + 7.3i along c."]}, "run_times": {"this_property": ["r²SCAN+rVV10 single point with independent-particle optics (10 atoms, 256 k-points, 128-point k-mesh for the optics, 181 bands, k·p interpolation between the k-points): 3.2 min on 4 vCPUs (Intel Xeon)."]}}